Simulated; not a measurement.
{"formula": "CsMoHP2O9", "space_group": "P2_1/c", "property": "orbital make-up of the electronic states", "method": {"name": "r²SCAN, with Löwdin's projections of the states", "program": "our DFT code", "known_error": "In our tests on 61 crystals, our DFT code and VASP agreed within 0.05 eV on a centre and 1 point on a share nine times in ten, but another choice of orbitals often changes a share by 10 to 60% of itself, and typically moves a centre by 0.1 eV, or by 0.3 for an early metal's d and 0.7 for a metal's p."}, "notes": ["Our DFT code projects the states on free atoms' orbitals, made orthogonal by Löwdin's method, and our own script averages over energy, so counts and shares are approximate.", "A shell's centre is the mean energy of the middle 80% of its filled states, over all its element's atoms, and its marks are the means around their 10% and 90% points. Its count includes its share of the bonds, so a formally empty shell has one too.", "What a shell has below the lowest energy that is counted, as in the 2s bands of N, O and F, is left out, so its count can be short.", "Energies are from the valence-band top, and states are counted down to −12 eV, or −17 for Cs 5p. A shell may have gaps between its marks, so its centre is a mean and needn't be a level. Weight in a distant band can pull a mark far out, and the centre too.", "The shares of the highest filled and the lowest empty state are means over any states that are degenerate with them. Those within 0.3 eV can differ, since a flatter band nearby can outweigh that state.", "The rest of the states lies in shells that aren't named, such as most elements' outer s, or in no orbital, as between the atoms. Most metals' empty p shells aren't projected on, so their neighbours' counts and shares take in part of that weight.", "The empty d shell of Cs isn't projected on, so the other atoms' shares take in part of that weight.", "These states are calculated without spin–orbit coupling, which would split Cs 5p.", "The remaining notes are on the crystal's structure and ground state.", "In a wide-gap oxide of Ti, V, Nb, Ta, Mo or W, the gap in r²SCAN is typically 0 to 15% below the measured edge of absorption, by our tests."], "values": {"filled_shells": {"Cs 5p": {"electrons_per_atom": 6.0, "centre_eV": -5.36, "lower_mark_eV": -5.6, "upper_mark_eV": -4.3}, "Mo 4d": {"electrons_per_atom": 3.4, "centre_eV": -3.76, "lower_mark_eV": -6.2, "upper_mark_eV": -2.0}, "H 1s": {"electrons_per_atom": 0.4, "centre_eV": -7.34, "lower_mark_eV": -9.0, "upper_mark_eV": -4.2}, "P 3p": {"electrons_per_atom": 1.1, "centre_eV": -5.19, "lower_mark_eV": -8.5, "upper_mark_eV": -1.9}, "O 2p": {"electrons_per_atom": 4.9, "centre_eV": -2.54, "lower_mark_eV": -6.4, "upper_mark_eV": -0.5}}, "shares_within_0.3_eV_of_the_valence_band_top_percent": {"O 2p": 98, "the rest": 2}, "shares_within_0.3_eV_of_the_conduction_band_bottom_percent": {"Mo 4d": 60, "O 2p": 33, "P 3p": 1, "the rest": 6}, "shares_of_the_highest_filled_state_percent": {"O 2p": 98, "the rest": 1}, "shares_of_the_lowest_empty_state_percent": {"Mo 4d": 60, "O 2p": 31, "P 3p": 3, "the rest": 6}}, "structure": {"cell": {"a": 6.274, "b": 14.143, "c": 9.977, "beta": 99.82}, "sites": [["Cs", "4e", 0.1939, 0.1627, 0.3535], ["Mo", "4e", 0.2992, 0.044, 0.724], ["H", "4e", 0.3019, 0.7331, 0.8839], ["P", "4e", 0.1826, 0.5952, 0.7036], ["P", "4e", 0.3919, 0.628, 0.4748], ["O", "4e", 0.0141, 0.0333, 0.785], ["O", "4e", 0.1738, 0.6937, 0.7547], ["O", "4e", 0.1882, 0.5963, 0.5438], ["O", "4e", 0.2384, 0.5174, 0.0765], ["O", "4e", 0.2653, 0.1584, 0.6714], ["O", "4e", 0.3501, 0.5886, 0.3329], ["O", "4e", 0.3814, 0.5378, 0.7702], ["O", "4e", 0.4051, 0.0973, 0.9331], ["O", "4e", 0.3874, 0.7378, 0.4702]], "relaxed_in": "r²SCAN", "starting_structure": "a measured one from the Crystallography Open Database"}, "ground_state": {"method": "r²SCAN", "program": "our DFT code", "energy_above_hull_meV_per_atom": 0, "magnetic_order": "none"}, "notes_on_the_results": {"notes": ["The highest energy at which Cs 5p holds most of the states is −5.24 eV, with no empty range between that and the next filled states."]}, "run_times": {"this_property": ["Our DFT code, r²SCAN single point with density of states (56 atoms, 36 k-points, 216-point k-mesh for the density of states): 3.1 min on 16 vCPUs (AMD EPYC)."]}}